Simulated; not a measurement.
{"formula": "TiCrMnIr", "space_group": "F-43m", "property": "Mössbauer parameters", "of": {"nucleus": "193Ir"}, "method": {"name": "r²SCAN", "program": "dft", "known_error": "In our tests its isomer shifts missed 7 measured ones by 0.12 mm/s on average, of a range of 2.5, but none was in an alloy."}, "notes": ["The parameters are for atoms at rest. They are calculated with harder PAW data than usual. Velocities are for the γ ray of 73 keV.", "The hyperfine field rests on the calculated magnetic order, leaves out its orbital and dipolar parts, which can be as large, and isn't given as a value. It has hardly been tested at this nucleus, and may be several times off.", "The isomer shift is against Ir metal, from the density at the nucleus by a straight line that is fitted to the measured shifts of 7 sites. So few sites make the known error itself unsure, and five of them are complex ions, which we calculated in salts of our own choice.", "The values leave out spin–orbit coupling.", "The remaining notes are on the crystal's structure and ground state.", "r²SCAN can give a metal moments that are too large, or that the real one lacks, and can choose the wrong order."], "values": {"sites": {"Ir": {"isomer_shift_mm_per_s": 1.23, "quadrupole_splitting_mm_per_s": 0, "contact_hyperfine_field_T": null}}}, "structure": {"cell": {"a": 6.115}, "sites": [["Ti", "4a", 0, 0, 0], ["Cr", "4c", 0.25, 0.25, 0.25], ["Mn", "4b", 0.5, 0.5, 0.5], ["Ir", "4d", 0.75, 0.75, 0.75]], "relaxed_in": "r²SCAN", "starting_structure": "a calculated one from the Alexandria database"}, "ground_state": {"method": "r²SCAN", "program": "dft", "energy_above_hull_meV_per_atom": 0, "magnetic_order": "ferrimagnetic"}, "notes_on_the_results": {"notes": ["At Ir the calculation gives a contact hyperfine field of −5.9 T, counted as positive along the crystal's net spin moment.", "By Löwdin's projections, Ir's d orbitals hold 8.05 electrons. These counts move charge from anions to cations, so they compare only between sites with like neighbours, and to about 0.03 electron."]}, "run_times": {"this_property": ["r²SCAN single point with electric field gradients (4 atoms, 26×26×26 k-mesh, spin-polarised, 800 eV cutoff): 2.5 min on 16 vCPUs (Intel Xeon).", "r²SCAN single point with electric field gradients (4 atoms, 19×19×19 k-mesh, spin-polarised, 800 eV cutoff): 5.3 min on 4 vCPUs (Intel Xeon).", "r²SCAN single point (4 atoms, 15×15×15 k-mesh, spin-polarised): 36 s on 4 vCPUs (AMD EPYC).", "Together these used 64 vCPU-minutes."]}}